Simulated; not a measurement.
{"formula": "CrMn2Rh", "space_group": "P4/mmm", "property": "magnetic moments under pressure", "method": {"name": "r²SCAN, from cells of slightly less and more volume with the shape and atoms relaxed, at 0 K", "program": "dft", "known_error": "In our tests of r²SCAN on three strongly magnetic metals, the net moment's fall with pressure was within 12% of the measured one in two of them, but three times too small in YFe₂, and in 29 crystals whose d ln m/d ln V was 1 or more, another meta-GGA found no magnetic order in half, and typically differed by a factor of two in the rest."}, "notes": ["r²SCAN can give V, Cr or Mn moments that are too large, or that the real metal lacks, and may then make it far too soft. In one test, on ten metals in which a third or more of the atoms were of those elements and had at least 1 μB, three bulk moduli were 24 to 43% below the measured ones, and the rest within 18%.", "The remaining notes are on the crystal's structure and ground state.", "r²SCAN puts the magnetic metals Cr, Fe and Co too low in energy beside many of their compounds, so one that has been made can seem unstable, most of all where that element is among its competing phases.", "r²SCAN can give a metal moments that are too large, or that the real one lacks, and can choose the wrong order.", "r²SCAN's large moments on Mn made several metals' volumes over 5% too large in our tests."], "structure": {"cell": {"a": 4.169, "c": 3.237}, "sites": [["Cr", "1a", 0, 0, 0], ["Mn", "2e", 0, 0.5, 0.5], ["Rh", "1c", 0.5, 0.5, 0]], "relaxed_in": "r²SCAN", "starting_structure": "a calculated one from the Alexandria database"}, "values": {"log_moment_slope_with_log_volume": 0.58, "hydrostatic_bulk_modulus_GPa": 134}, "ground_state": {"method": "r²SCAN", "program": "dft", "energy_above_hull_meV_per_atom": 7, "magnetic_order": "ferrimagnetic"}, "notes_on_the_results": {"notes": ["With 2% less and more volume (steps of 0.02 in ln V), and the shape and atoms relaxed, in the same magnetic order, the pressure changes by +2.81 and −2.57 GPa, which is a bulk modulus of 134 GPa. Each 1% of volume changes a by 0.32% and c by 0.35%.", "The integral of the spin density's size, which is 3.01 μB per atom, changes by −1.19% when squeezed and by +1.14% when stretched, so d ln m/d ln V is 0.58. The net moment changes by +0.005 and −0.004 μB per formula unit.", "The remaining notes are on the crystal's structure and ground state.", "The crystal lies 7 meV per atom above another structure of this formula, one built by analogy with a form of CrMn₂Co, in space group Fm-3m."]}, "run_times": {"this_property": ["r²SCAN relaxation in a fixed cell, 5 runs (4 atoms, 3,630 k-points, spin-polarised, 1 step): 6 to 20 s each on 16 vCPUs, summing to 57 s."]}}